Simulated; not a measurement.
{"material": "amorphous Si₄O₅N₂", "defect": "C in place of N", "method": "These results are calculated by density functional theory, in the hybrid HSE06 unless a key names another functional. The film is modelled by 6 periodic cells, with no surface, which were chosen from 32 for a low energy, a wide gap and few dangling bonds. First learned NEP potentials quenched them from the melt at about 4 K/ps and a chosen density, with springs against gas molecules, and the learned PET-MAD-S 1.6 annealed those. r²SCAN then aged each by keeping whichever of over 100 local disturbances lowered it, and r²SCAN+rVV10 relaxed it to zero stress. Plain r²SCAN then relaxed its atoms once more. Each site is a random N atom of a cell. The film only relaxes about the defect, and isn't melted or annealed with it, so an impurity that was there during growth may be bonded otherwise. Our plane-wave PAW DFT code relaxed each charge at fixed volume and spin, first in r²SCAN (500 eV) from distorted starts and from the neighbouring charges' structures, and then in HSE06 (450 eV) from the best of those, at the k-point (¼, ¼, ¼), with Γ too for the band edges. Spin–orbit coupling and zero-point motion are left out. Charged cells have Kumagai and Oba's correction, and vertical levels that of Gake et al., both in our own code, with the film's dielectric constants from perturbation theory in r²SCAN, at Γ in one to three of its cells.", "known_error": "In our tests, mostly on vacancies, H and main-group guests in oxides and nitrides, a site's thermodynamic level in HSE06 moved by 0.05 eV in VASP at the same structures (root mean square), by 0.2 in a cell four times as large, and by 0.2 with 60% more starts, which moved a mean of six sites by 0.1. Most hardly moved, and a few by 1 eV or more. Those starts moved HSE06's vertical levels by 0.4 eV, and formation energies in both HSE06 and r²SCAN by 0.2, apart from two sites in Si₃N₄. Where we compared them, HSE06's gaps of such cells lay from about 1.5 eV under measured ones (SiO₂ and AlN) to about 1 over (Nb₂O₅), so whether a level near an edge is in a real film's gap isn't settled.", "check_against_measurements": "We found no measured level of an identified defect in an amorphous nitride. In HSE06, eleven vertical levels in amorphous oxides were 0.9 eV from measured absorption, photoemission and detrapping energies (root mean square), which misses our bar of 0.6, though an absorption also has the attraction that these leave out. The error in a change was 1.2 eV, against 2.1 for predicting none. HSE06's thermodynamic levels in two silicate glasses failed against redox potentials in melts: under 80% of pairs were in order, and changes were worse than predicting none. A melt compensates each charge and these cells don't, and the errors follow the defect's charge, by about 1 eV for each unit.", "warnings": ["Some of these results are doubtful; see the notes after them."], "definitions": "A level is the Fermi level at which two relaxed charges are equal in energy, whatever barrier lies between them. A vertical level keeps the atoms of its first charge, and has no attraction between electron and hole. Each method's edges are its own highest filled and lowest empty levels of the same cell with nothing added. They can be tail states, and they and the film's own traps can lie on the miscoordinated atoms that a fast quench leaves. U is the level at which a charge gains an electron less that at which it loses one. It is given only at sites where every carrier is on or beside the defect, so its mean needn't be the difference of the mean levels. A carrier counts as spread if under about half of it lies in a sphere of 15 atoms' volume. So small a cell can't hold a shallow, hydrogen-like state. A state with no unpaired electron is spin-restricted. Each method has its own state of each charge, which is the lowest that it found, except that one with a spread carrier has to be 0.7 eV lower to count, and one with a carrier trapped elsewhere 0.5 eV. Charges that weren't tried can be lower, as the film itself can trap further carriers. A bond is any contact within 0.45 Å of the covalent radii's sum that no third atom bridges at over 80°. Formation energies have the Fermi level at the method's own valence edge, and exchange atoms with graphite and N₂ molecules. They leave out what the glass itself gained, where undoing the defect shows a gain. An atom's spin or share is that in its Voronoi cell.", "charges_tried": ["+2", "+1", "0", "−1"], "site": "2 of 6", "place_angstrom": [5.34, 3.08, 8.09], "bonds_of_the_N_that_was_there_in_r2scan": "Si at 1.68, Si at 1.70, Si at 1.72 Å", "the_host_cells_atoms_by_number_of_bonds_in_r2scan": {"N": {"3": 20}, "O": {"2": 50}, "Si": {"4": 40}}, "structure_before_relaxing_made_from_the_r2scan_host": {"lattice_angstrom": [[11.634, -0.256, 0.171], [-0.246, 10.845, -0.217], [0.17, -0.221, 11.274]], "positions_angstrom": {"N1": [8.32, 10.47, 7.7], "N2": [6.98, 2.44, 10.48], "N3": [9.08, 9.71, 2.35], "N4": [3.96, 1.21, 9.97], "N5": [8.33, 8.08, 0.65], "N6": [2.62, 1.89, 1.25], "N7": [1.81, 10.09, 5.14], "N8": [1.41, 1.36, 3.61], "N9": [5.89, -0.08, 9.21], "N10": [10.74, 10.32, 4.77], "N11": [5.42, 3.19, 5.36], "N12": [10.48, 3.26, 8.0], "N13": [1.07, 9.55, 2.85], "N14": [8.21, -0.28, 4.99], "N15": [11.22, 9.08, 0.45], "N16": [10.86, 7.43, 2.22], "N17": [5.6, 4.95, 9.58], "N18": [10.18, 1.37, 3.58], "N19": [-0.11, 7.8, 4.72], "O20": [5.24, 10.31, 4.9], "O21": [11.15, 0.43, 7.83], "O22": [4.52, 2.61, 2.85], "O23": [7.87, 3.74, 8.15], "O24": [1.38, 0.36, 10.49], "O25": [5.9, 7.86, 4.61], "O26": [11.75, 2.07, 5.91], "O27": [9.12, 4.36, 5.88], "O28": [1.71, 5.86, 5.17], "O29": [5.25, 1.02, 0.85], "O30": [6.88, 5.55, 5.53], "O31": [10.81, 0.75, 0.96], "O32": [8.95, 2.41, 1.3], "O33": [11.31, 6.09, 7.1], "O34": [4.63, 5.37, 6.89], "O35": [10.32, 8.5, 7.99], "O36": [0.43, 4.8, 9.52], "O37": [9.09, 1.88, 6.39], "O38": [10.16, 10.27, 9.82], "O39": [7.41, 8.49, 9.22], "O40": [11.44, 5.17, 3.67], "O41": [3.54, 6.33, 0.11], "O42": [1.93, 2.99, 10.53], "O43": [6.6, 1.35, 3.65], "O44": [4.68, 5.6, 4.21], "O45": [3.8, 8.44, 5.98], "O46": [1.3, 2.67, 8.06], "O47": [5.39, 4.92, 1.01], "O48": [9.62, 3.59, 10.44], "O49": [6.78, 3.88, 3.09], "O50": [9.83, 5.87, 9.06], "O51": [6.67, 6.44, 2.63], "O52": [2.02, 3.88, 3.31], "O53": [6.73, 1.18, 6.71], "O54": [2.93, 9.96, 7.92], "O55": [6.09, 7.11, 11.06], "O56": [4.26, 7.54, 2.4], "O57": [2.06, 6.27, 2.49], "O58": [3.76, 0.11, 2.95], "O59": [8.78, 6.82, 6.79], "O60": [7.9, 4.72, 0.89], "O61": [6.95, 9.66, 11.48], "O62": [6.14, 9.01, 7.02], "O63": [4.24, 1.04, 7.07], "O64": [9.13, 6.36, 4.19], "O65": [6.45, 9.67, 2.68], "O66": [0.09, 3.08, 1.82], "O67": [2.95, 4.62, 8.71], "O68": [2.01, 8.18, 0.84], "O69": [1.51, 8.06, 6.86], "Si70": [2.51, 9.27, 6.49], "Si71": [5.29, 8.89, 5.67], "Si72": [1.54, 2.6, 2.43], "Si73": [11.56, 1.11, 4.63], "Si74": [6.72, -0.16, 4.16], "Si75": [0.34, 9.4, 4.43], "Si76": [10.49, 4.37, 9.31], "Si77": [3.0, 7.06, 1.46], "Si78": [7.26, 8.17, 10.78], "Si79": [9.61, -0.23, 3.99], "Si80": [10.37, 1.9, 1.97], "Si81": [0.77, 6.97, 5.93], "Si82": [4.51, 4.57, 8.3], "Si83": [0.61, 8.67, 1.5], "Si84": [8.27, 3.31, 0.14], "Si85": [5.83, 2.75, 3.75], "Si86": [5.39, 4.93, 5.53], "Si87": [6.72, 4.99, 1.93], "Si88": [8.46, 5.8, 5.57], "Si89": [2.5, 1.51, 10.84], "Si90": [2.34, -0.09, 3.72], "Si91": [1.65, 3.8, 9.18], "Si92": [5.25, 5.72, 11.05], "Si93": [8.2, 0.55, 6.51], "Si94": [1.43, 5.33, 3.64], "Si95": [11.58, -0.48, 11.16], "Si96": [4.25, 0.28, 8.54], "Si97": [6.59, 3.53, 9.15], "Si98": [11.54, 2.0, 7.51], "Si99": [5.68, 1.1, 10.53], "Si100": [7.59, 9.44, 1.58], "Si101": [9.94, 10.1, 8.23], "Si102": [10.06, 6.89, 7.78], "Si103": [6.86, 9.72, 8.29], "Si104": [9.06, 3.33, 7.1], "Si105": [5.33, 6.9, 3.45], "Si106": [5.42, 2.12, 6.72], "Si107": [4.08, 1.36, 1.93], "Si108": [10.67, 6.61, 3.7], "Si109": [9.84, 8.48, 1.32], "C110": [5.34, 3.08, 8.09]}}, "gap_in_hse06_ev": 5.33, "gap_in_r2scan_ev": 4.35, "levels": [{"charges": "+2/+1", "above_valence_edge_in_hse06_ev": -0.42, "below_conduction_edge_in_hse06_ev": 5.74, "above_valence_edge_in_r2scan_ev": -0.85, "notes_on_hse06": ["Here it lies below the valence edge, so charge +2 is at best metastable.", "Here a carrier lies mainly on the film's atoms beyond the defect's first neighbours at charge +2, in a trap that the film has anyway or that the defect made."]}, {"charges": "+1/0", "above_valence_edge_in_hse06_ev": 0.86, "below_conduction_edge_in_hse06_ev": 4.46, "above_valence_edge_in_r2scan_ev": 0.01}, {"charges": "0/−1", "above_valence_edge_in_hse06_ev": 2.39, "below_conduction_edge_in_hse06_ev": 2.94, "above_valence_edge_in_r2scan_ev": 1.83}], "vertical_levels": [{"from_charge": "+1", "to_charge": "0", "above_valence_edge_in_hse06_ev": 4.35, "below_conduction_edge_in_hse06_ev": 0.98}, {"from_charge": "0", "to_charge": "−1", "above_valence_edge_in_hse06_ev": 3.51, "below_conduction_edge_in_hse06_ev": 1.82}, {"from_charge": "−1", "to_charge": "0", "above_valence_edge_in_hse06_ev": 1.27, "below_conduction_edge_in_hse06_ev": 4.05}], "u_by_charge_in_hse06_ev": {"0": 1.53}, "states_in_hse06": [{"charge": "+2", "unpaired_electrons": 1, "carriers": "some trapped elsewhere in the film", "formation_energy_in_r2scan_ev": 4.95, "correction_included_in_hse06_ev": 1.28, "bonds_of_the_added_C": "N at 1.67, Si at 1.90, Si at 1.90, Si at 1.91 Å", "new_bonds_between_anions": ["N4–C110 at 1.67 Å"], "atoms_with_most_spin": [{"atom": "N13", "spin": 0.61, "from_the_added_atom_angstrom": 7.6, "bonds": "Si at 1.75, Si at 1.76, Si at 1.78 Å"}, {"atom": "N8", "spin": 0.12, "from_the_added_atom_angstrom": 6.2, "bonds": "Si at 1.71, Si at 1.74, Si at 1.75 Å"}, {"atom": "N7", "spin": 0.1, "from_the_added_atom_angstrom": 5.5, "bonds": "Si at 1.77, Si at 1.77, Si at 1.78 Å"}], "other_minima": [{"uncorrected_energy_over_this_in_hse06_ev": 0.11, "unpaired_electrons": 1}, {"uncorrected_energy_over_this_in_hse06_ev": 1.33, "unpaired_electrons": 3}], "unpaired_electrons_tried_in_either_method": [1, 3], "starts": {"HSE06": 4, "r²SCAN": 13}, "largest_force_ev_per_angstrom": 0.035, "relaxed_positions_of_atoms_that_moved_over_0.15_angstrom": {"N4": [4.19, 1.61, 9.59], "N12": [10.32, 3.3, 8.01], "O23": [7.57, 3.61, 8.05], "O24": [1.59, 0.41, 10.41], "O29": [5.08, 0.94, 0.69], "O31": [11.07, 0.8, 0.95], "O32": [9.04, 2.3, 1.19], "O34": [4.69, 5.14, 7.03], "O36": [0.26, 4.88, 9.55], "O38": [10.33, 10.33, 9.8], "O42": [1.93, 3.12, 10.46], "O46": [1.18, 2.82, 8.04], "O48": [9.46, 3.7, 10.39], "O50": [9.7, 5.94, 9.0], "O60": [7.92, 4.61, 1.04], "O63": [4.23, 0.77, 6.93], "O67": [2.78, 4.85, 8.73], "O68": [2.1, 8.24, 0.97], "Si76": [10.35, 4.45, 9.28], "Si82": [4.32, 4.49, 8.46], "Si89": [2.55, 1.7, 10.75], "Si91": [1.51, 3.95, 9.15], "Si95": [11.75, -0.44, 11.12], "Si96": [4.32, 0.16, 8.46], "Si97": [6.46, 3.44, 9.26], "Si104": [8.9, 3.33, 7.1], "Si106": [5.32, 1.98, 6.79], "C110": [4.89, 2.68, 8.51]}}, {"charge": "+1", "unpaired_electrons": 0, "carriers": "on or beside the defect", "lowest_of_the_charges_tried_at_fermi_levels": "below 0.86 eV", "formation_energy_in_r2scan_ev": 4.1, "correction_included_in_hse06_ev": 0.35, "bonds_of_the_added_C": "N at 1.67, Si at 1.89, Si at 1.90, Si at 1.91 Å", "new_bonds_between_anions": ["N4–C110 at 1.67 Å"], "other_minima": [{"uncorrected_energy_over_this_in_hse06_ev": 0.07, "unpaired_electrons": 0}, {"uncorrected_energy_over_this_in_hse06_ev": 0.84, "unpaired_electrons": 2, "carriers": "some trapped elsewhere in the film"}], "unpaired_electrons_tried_in_either_method": [0, 2], "starts": {"HSE06": 3, "r²SCAN": 13}, "largest_force_ev_per_angstrom": 0.019, "relaxed_positions_of_atoms_that_moved_over_0.15_angstrom": {"N4": [4.2, 1.6, 9.58], "N12": [10.32, 3.29, 8.01], "O23": [7.58, 3.61, 8.05], "O24": [1.58, 0.4, 10.42], "O29": [5.08, 0.93, 0.69], "O31": [11.06, 0.8, 0.93], "O32": [9.05, 2.3, 1.2], "O34": [4.69, 5.13, 7.02], "O36": [0.27, 4.87, 9.55], "O38": [10.32, 10.32, 9.8], "O46": [1.18, 2.81, 8.03], "O48": [9.47, 3.69, 10.4], "O50": [9.7, 5.92, 9.0], "O60": [7.93, 4.6, 1.04], "O63": [4.24, 0.77, 6.93], "O67": [2.79, 4.83, 8.73], "Si76": [10.36, 4.44, 9.28], "Si82": [4.33, 4.48, 8.45], "Si89": [2.54, 1.69, 10.77], "Si91": [1.51, 3.94, 9.14], "Si95": [11.74, -0.47, 11.13], "Si96": [4.31, 0.15, 8.45], "Si97": [6.47, 3.43, 9.26], "Si104": [8.91, 3.32, 7.1], "Si106": [5.33, 1.97, 6.79], "C110": [4.9, 2.67, 8.51]}}, {"charge": "0", "unpaired_electrons": 1, "carriers": "on or beside the defect", "lowest_of_the_charges_tried_at_fermi_levels": "above 0.86 eV and below 2.39 eV", "formation_energy_in_r2scan_ev": 4.11, "bonds_of_the_added_C": "Si at 1.76, Si at 1.79, Si at 1.80 Å", "atoms_with_most_spin": [{"atom": "C110", "spin": 0.72}], "unpaired_electrons_tried_in_either_method": [1], "starts": {"HSE06": 1, "r²SCAN": 13}, "largest_force_ev_per_angstrom": 0.038}, {"charge": "−1", "unpaired_electrons": 0, "lowest_of_the_charges_tried_at_fermi_levels": "above 2.39 eV", "formation_energy_in_r2scan_ev": 5.94, "correction_included_in_hse06_ev": 0.35, "bonds_of_the_added_C": "Si at 1.72, Si at 1.74, Si at 1.76 Å", "unpaired_electrons_tried_in_either_method": [0], "starts": {"HSE06": 1, "r²SCAN": 7}, "largest_force_ev_per_angstrom": 0.015, "relaxed_positions_of_atoms_that_moved_over_0.15_angstrom": {"O63": [4.23, 0.91, 6.97], "Si99": [5.65, 1.22, 10.43], "C110": [5.27, 2.93, 8.22]}}], "notes_on_the_results": {"warnings": ["HSE06 often shares a hole between two O in silica, as at five of our six sites of Al there, where spin resonance finds it on one.", "In Si₃N₄, in both HSE06 and r²SCAN, a longer search lowered a few sites of defects in place of N by 2 eV or more, as the network rebonded about them, so these formation energies are the least settled."]}}